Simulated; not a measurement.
{"formula": "NaH4I", "space_group": "Immm", "property": "relaxed structure and formation energy", "method": {"name": "r²SCAN+rVV10", "program": "dft", "known_error": "On layered crystals in our tests, it missed measured formation enthalpies by 0.08 eV per atom and volumes by 1.9% on average. Its competing phases and elements may have used any of our builds. Put on one zero, their energies agreed within 0.13 meV per atom in nine of ten, but about one magnetic run in fifty ended in another state."}, "notes": ["The values with spin–orbit coupling rest on a further run, with no atom moved. All the others leave it out.", "The hull is built from a list of measured and predicted phases of these elements, in the same method. Most of those were relaxed by a learned potential and then loosely by DFT, which in a few left the potential's cell as it was.", "The formation energy leaves out zero-point energy, which matters with so much hydrogen.", "The formation energy is relative to bcc Na, H₂ molecules and solid I₂.", "The gap in r²SCAN+rVV10 is typically 20 to 30% too narrow, by our tests.", "With spin–orbit coupling a gap in r²SCAN+rVV10 is usually too narrow, so it needn't be nearer the real one than the gap without."], "values": {"formation_energy_eV_per_atom": -0.446, "energy_above_hull_meV_per_atom": 47, "cohesive_energy_eV_per_atom": 2.43, "band_gap_eV": 4.99, "gap_is_direct": false, "least_direct_gap_eV": 5.15, "density_g_per_cm3": 2.07, "volume_Å3_per_atom": 20.56, "magnetic_order": "none", "formation_energy_with_spin_orbit_eV_per_atom": -0.442, "band_gap_with_spin_orbit_eV": 4.83, "least_direct_gap_with_spin_orbit_eV": 5.07, "dimensions_of_bonding": 2, "is_polar": false, "nearest_neighbours_Å": {"H–H": 0.75, "Na–H": 2.56, "Na–I": 3.1}, "neighbours": {"Na": "4 H at 2.56 Å and 4 I at 3.10 Å", "H": "1 H at 0.75 Å and 1 Na at 2.56 Å", "I": "4 Na at 3.10 Å"}, "lowest_mixture_of_other_formulas": [{"formula": "H2", "space_group": "I4/mmm", "share_of_atoms": 0.667, "formation_energy_eV_per_atom": -0.004, "structure_is_from": "the Materials Project"}, {"formula": "NaI", "space_group": "Fm-3m", "share_of_atoms": 0.333, "formation_energy_eV_per_atom": -1.472, "structure_is_from": "the Materials Project"}], "energy_above_that_mixture_meV_per_atom": 47}, "structure": {"cell": {"a": 4.362, "b": 4.407, "c": 12.831}, "sites": [["Na", "2a", 0, 0, 0], ["H", "8l", 0, 0.0846, 0.1971], ["I", "2c", 0.5, 0.5, 0]], "relaxed_in": "r²SCAN+rVV10", "before_relaxation": {"source": "a calculated one from the Alexandria database", "space_group": "P-1", "cell": {"a": 4.357, "b": 4.42, "c": 6.407, "alpha": 79.9, "beta": 76.45, "gamma": 89.83}, "sites": [["Na", "1a", 0, 0, 0], ["H", "2i", 0.1987, 0.0635, 0.5867], ["H", "2i", 0.226, 0.2274, 0.5984], ["I", "1e", 0.5, 0.5, 0]]}}, "notes_on_the_results": {"notes": ["DFT reaches this structure both by itself and after a learned potential has taken the relaxation's first steps. No distortion of lower symmetry was looked for, except any that an order of spins or orbitals brings, so the crystal may be unstable against one.", "The crystal's relaxation began in space group P-1 with 6 atoms in the primitive cell, and ended within 0.03 Å of the higher symmetry of space group Immm.", "Through its 4 H and 4 I, Na shares edges with 4 Na, and corners with 4 Na.", "The strongest bonds, judged by their lengths, form layers, and the shortest contact between those is H–H at 2.95 Å.", "Another structure of this formula, one from Alexandria in space group C2/m, is level with the crystal, and has nearly the same volume.", "No moments survive from a start with parallel spins.", "The band gap is indirect, from the zone-boundary point k = (0, 0.5, 0.5) to the zone-boundary point k = (0.5, 0.5, 0). The least direct gap lies at the zone-boundary point k = (0.5, 0.5, 0). Here k is in the reciprocal axes of the conventional cell."]}, "run_times": {"relaxation_and_ground_state": ["The learned potential PET-MAD, first guess at the structure, which DFT may not use (6 atoms): 14 s on 4 vCPUs (AMD EPYC).", "r²SCAN+rVV10 single point, 3 runs (6 atoms): from 10 s (84 k-points, spin-polarised) to 17 s (72 k-points) on 4 vCPUs (Intel Xeon), summing to 42 s.", "r²SCAN+rVV10 relaxation, 4 runs (6 atoms): from 4 s (96 k-points, 2 steps) to 11 s (72 k-points, 10 steps) on 16 vCPUs (Intel Xeon), summing to 29 s.", "r²SCAN+rVV10 relaxation (6 atoms, 60 k-points, 9 steps): 25 s on 4 vCPUs (Intel Xeon).", "r²SCAN+rVV10 single point with band energies (6 atoms, 96 k-points, bands at 274 k-points): 7 s on 16 vCPUs (Intel Xeon).", "r²SCAN+rVV10 single point with band energies, 2 runs (6 atoms, 96 k-points): 6 s (bands at 69 k-points) and 7 s (bands at 60 k-points) on 4 vCPUs (Intel Xeon).", "r²SCAN+rVV10+SOC single point with band energies, 2 runs (6 atoms, 72 k-points): 6 s (with a search for the band edges over many further k-points) and 7 s (bands at 12 k-points) on 16 vCPUs (Intel Xeon).", "Together these used 19 vCPU-minutes."]}}